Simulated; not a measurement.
{"film": "amorphous InGaZnO₄", "defect": "an oxygen vacancy", "method": "Plane-wave PAW DFT in VASP 6.6.1, with the potentials In_d, Ga_d_GW, Zn, O and H, at 450 eV, in a periodic amorphous cell of about 72 metal atoms, made self-consistent at the one k-point (¼, ¼, ¼). Each run begins with a rough one in PBEsol, which in a charged cell gives a BRMIX warning, as it starts from neutral atoms. Every run is a single point at a structure that r²SCAN relaxed in our DFT code, in a cell that a learned potential had quenched. A defect's structure is a minimum from a search about one site. It needn't be the lowest there, nor its charge the stable one. The cell has one defect for about 100 O, and a uniform background cancels any charge. Its O are matched to the perfect film's by the least movement, which also names any vacant site, and a distance from the defect is from the nearest of that site and its H. The O K edge is the absorption of X-rays by one O's 1s electron, in the dipole approximation, as the mean of three polarisations. The cell is made self-consistent, without spin, with a whole 1s electron or half of one taken from that O and from the cell, in the meta-GGA r²SCAN or LAK. With that density held, the empty levels are found at four special k-points. A line's energy is its level, plus the cost in total energy of the whole hole in the same functional, plus one constant for each method, which puts crystalline ZnO's highest peak at 537.6 eV, the median of seven published spectra, which span 1.1 eV. Lines are Gaussians, 1 eV wide at half height, and there are no vibrations or excitations of a second electron. Everything is for 528 to 548 eV. The edge is where the cross-section first reaches 0.25 Mb, the mean energy is weighted by it, and a peak is a maximum that stands out by 3% of the highest. An initial-state shift is the depth of r²SCAN's 1s level with no hole, less the mean in the perfect cell. For that, the levels of the half of the atoms that lie furthest from the defect are aligned with the perfect cell's. The O is the hydroxyl's, or at a vacancy the one within 4 Å whose level the vacancy changes most, up or down. It's compared with the O at the same site of the perfect film. A film's spectrum would be the mean over all its O. In, Ga and Zn count as bonded to O within 2.65, 2.35 and 2.5 Å, and to H within 2.45, 2.2 and 2.25, and H to O within 1.3.", "film's_making": "The film is modelled by 8 cubic, periodic and stoichiometric cells of 168 atoms, with no surface and no hydrogen of their own. A learned potential cooled each from a melt, at 10 K/ps from 1,900 to 700 K, at no pressure. r²SCAN relaxed the cells to zero pressure, though a cube keeps a shear stress of about 1 GPa, and aged them: it put a vacancy (neutral, and +2) or a proton at each O, or a hydride beside each metal atom, relaxed, undid that and relaxed again, and kept any form that was over 0.04 eV lower with no O–O or metal–metal bond. A wider search can still find lower ones. A sputtered or ALD film isn't made so, and its structure may differ.", "known_errors": "At three sites in r²SCAN with a whole hole, a 3×3×3 mesh in place of the four k-points changed the cross-section by 1% on average, and moved the edge and peaks by at most 0.1 eV, though a faint peak can come or go. No larger cell was tried, and no second code has repeated a spectrum.", "lab_check": "Six measured peaks of crystalline β-Ga₂O₃, In₂O₃ and Mg(OH)₂ were compared with our nearest ones. On the scale that we had fixed beforehand, from the highest peaks of ZnO and MgO, r²SCAN's with a whole hole were 1.0 eV off on average, or 30% of the peaks' spacing, which misses our bar of 15%. That matched different peaks of MgO, so after seeing the spectra we set the scale here on ZnO alone. On it the miss is 0.5 eV (15%) with a whole hole in either functional, which is no fresh test. Half a hole does as well on the oxides, but gives no separate first peak in the hydroxide. The heights weren't checked, and we found no measured spectrum of a film like these or of a defect.", "series": "O K edges: oxygen vacancies in amorphous InGaZnO₄", "cell": {"name": "cell 2, site 132", "atoms_with_no_defect": "In24 Ga24 Zn24 O96", "side_Å": 12.93, "film's_density_g/cm³": 5.84}, "charge": "0", "metals_about_the_vacant_site_in_the_perfect_film": "Ga2Zn", "atoms_within_4_Å_of_the_defect_or_described_below,_by_their_numbers_in_this_cell,_xyz_in_Å": "the vacant site: 0.00 0.00 0.00; In 1: 2.00 0.36 0.41; Zn 58: 0.60 -1.89 0.68; Ga 25: -0.97 -0.50 -1.92; O 101: -0.71 -1.96 -0.79; O 108: -2.10 0.75 -1.12; O 140: 1.18 2.35 0.12; Ga 47: -0.12 2.52 1.40; O 114: 0.41 0.22 -2.89; O 137: -0.16 1.21 2.71; In 6: -2.99 0.78 0.82; O 87: -2.50 -0.89 1.86; Zn 65: 2.00 1.04 -2.39; Zn 67: -0.98 -0.72 3.08; O 149: -1.85 2.72 0.75; O 109: -0.04 -2.32 2.49; O 155: 3.36 0.78 -1.13; Zn 56: -2.10 2.71 -1.29; Zn 60: 1.65 0.46 3.32; O 79: 2.23 -3.10 0.41; O 117: 3.19 -0.29 2.15; O 82: -2.20 -1.23 -3.09", "about_this_form": ["In r²SCAN this form's highest filled level lies 0.3 to 0.7 eV under the conduction edge. "], "O": "atom 101", "is": "the most changed O within 4 Å", "neighbours_(and_how_many_O_each_metal_has)": "Ga at 1.86 Å (4 O), Zn at 1.97 Å (3 O), In at 2.06 Å (5 O)", "from_the_defect_Å": 2.23, "in_the_perfect_film": "Ga at 1.91 Å (5 O), Zn at 1.99 Å (4 O), In at 2.01 Å (5 O)", "moved_from_there_Å": 0.36, "initial-state_shift_in_r²SCAN_eV": 0.09, "of_which_the_change_from_the_perfect_film_eV": 0.75, "absorption_in_the_perfect_film": {"cross-section_in_Mb_at_every_0.5_eV_from_528_eV": {"r²SCAN, whole hole": "0.00 0.00 0.00 0.00 0.02 0.07 0.18 0.33 0.45 0.51 0.54 0.63 0.78 0.97 0.98 1.01 1.04 0.89 0.72 0.56 0.45 0.44 0.44 0.41 0.40 0.43 0.44 0.41 0.39 0.40 0.44 0.42 0.37 0.35 0.34 0.35 0.37 0.40 0.41 0.40 0.44", "r²SCAN, half a hole": "0.00 0.00 0.00 0.01 0.03 0.08 0.17 0.30 0.44 0.54 0.57 0.60 0.73 0.84 0.95 1.16 1.25 1.19 0.99 0.76 0.66 0.61 0.56 0.53 0.50 0.51 0.51 0.48 0.47 0.53 0.54 0.47 0.42 0.38 0.38 0.40 0.42 0.42 0.41 0.43 0.48", "LAK, whole hole": "0.00 0.00 0.00 0.00 0.03 0.09 0.20 0.34 0.44 0.50 0.56 0.67 0.83 0.98 0.96 0.99 1.01 0.84 0.66 0.51 0.41 0.40 0.40 0.39 0.40 0.43 0.43 0.40 0.38 0.39 0.42 0.40 0.36 0.34 0.34 0.34 0.36 0.39 0.39 0.39 0.43"}, "peaks_in_eV_(and_Mb)": {"r²SCAN, whole hole": "535.8 (1.05), 540.8 (0.44), 543.1 (0.44)", "r²SCAN, half a hole": "536.0 (1.25), 542.8 (0.54)", "LAK, whole hole": "534.6 (0.99), 535.8 (1.02), 540.8 (0.44), 543.1 (0.42)"}, "edge_eV": {"r²SCAN, whole hole": 531.24, "r²SCAN, half a hole": 531.31, "LAK, whole hole": 531.17}, "mean_energy_eV": {"r²SCAN, whole hole": 538.44, "r²SCAN, half a hole": 538.59, "LAK, whole hole": 538.36}}, "absorption_with_the_defect": {"cross-section_in_Mb_at_every_0.5_eV_from_528_eV": {"r²SCAN, whole hole": "0.00 0.00 0.00 0.00 0.00 0.03 0.14 0.27 0.35 0.48 0.76 0.90 0.79 0.72 0.81 0.87 0.92 1.04 1.03 0.79 0.60 0.55 0.55 0.53 0.49 0.41 0.34 0.32 0.33 0.31 0.30 0.33 0.33 0.30 0.29 0.31 0.34 0.35 0.33 0.32 0.32", "r²SCAN, half a hole": "0.00 0.00 0.00 0.00 0.02 0.07 0.15 0.25 0.34 0.50 0.71 0.83 0.83 0.80 0.79 0.84 1.04 1.31 1.26 0.98 0.81 0.77 0.79 0.76 0.65 0.50 0.43 0.43 0.39 0.37 0.40 0.39 0.36 0.34 0.35 0.37 0.38 0.36 0.34 0.32 0.33", "LAK, whole hole": "0.00 0.00 0.00 0.00 0.01 0.05 0.18 0.29 0.34 0.49 0.77 0.89 0.80 0.76 0.83 0.83 0.89 1.02 0.97 0.73 0.56 0.52 0.51 0.50 0.46 0.39 0.33 0.32 0.33 0.30 0.29 0.31 0.31 0.29 0.29 0.31 0.34 0.34 0.32 0.31 0.32"}, "peaks_in_eV_(and_Mb)": {"r²SCAN, whole hole": "533.5 (0.90), 536.7 (1.06), 543.7 (0.33), 546.3 (0.35)", "r²SCAN, half a hole": "533.7 (0.84), 536.7 (1.34), 545.9 (0.38)", "LAK, whole hole": "533.5 (0.89), 536.7 (1.03), 546.3 (0.34)"}, "edge_eV": {"r²SCAN, whole hole": 531.4, "r²SCAN, half a hole": 531.5, "LAK, whole hole": 531.29}, "mean_energy_eV": {"r²SCAN, whole hole": 538.16, "r²SCAN, half a hole": 538.34, "LAK, whole hole": 538.07}}, "change_from_the_perfect_film_eV": {"edge": {"r²SCAN, whole hole": 0.16, "r²SCAN, half a hole": 0.19, "LAK, whole hole": 0.12}, "mean energy": {"r²SCAN, whole hole": -0.28, "r²SCAN, half a hole": -0.25, "LAK, whole hole": -0.29}}, "run_times": ["r²SCAN ground state, with core levels and field gradients, in VASP, 2 runs (167 to 168 atoms): 707 to 1,333 s each on 16 vCPUs (AMD EPYC).", "r²SCAN single point with a core hole, and its absorption at that density, in VASP, 2 runs (167 to 168 atoms): 1,688 to 3,256 s each on 16 vCPUs (AMD EPYC, Intel Xeon).", "r²SCAN single point with half a core hole, and its absorption at that density, in VASP, 2 runs (167 to 168 atoms): 1,391 to 1,826 s each on 16 vCPUs (AMD EPYC, Intel Xeon).", "LAK single point with a core hole, and its absorption at that density, in VASP, 2 runs (167 to 168 atoms): 2,468 to 2,938 s each on 16 vCPUs (AMD EPYC, Intel Xeon).", "LAK ground state, with core levels and field gradients, in VASP, 2 runs (167 to 168 atoms): 508 to 943 s each on 16 vCPUs (Intel Xeon)."]}